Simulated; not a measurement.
{"material": "Pmn2₁ WTe₂(001) on Fm-3m Au(111)", "family": "joints between two conductors", "design": {"substrate": "Au", "film": "WTe2", "fit": 1}, "method": "One abrupt interface between two stoichiometric slabs in vacuum, at 0 K, with the film strained to the substrate. Indices are on the axes of each space group's standard setting. Each crystal was relaxed beforehand in r²SCAN+rVV10 in VASP. The learned potential PET-MAD ranked its faces and endings, and with D3 chose the arrangement, and but for magnetic metals and some other magnets set the film's thinning and inner displacements and each slab's far face, which DFT holds as they are. r²SCAN+rVV10 in our DFT code (PAW, 480 eV, dipole correction) relaxed up to 6 Å on each side of the interface, and the same atoms of each slab alone, for up to three pairs of endings. The values are those of the pair with the highest work of separation less the cost of its two cuts, which is the potential's less what the bare slabs gain in DFT.", "check_against_measurements": {"summary": "The works were compared with published values for 30 pairs. The 6 pairs of solid elements, whose values rest on estimated surface energies, were 0.27 J/m² off (root mean square), but the 24 of a metal on a carbide, nitride or boride, mostly measured as liquid drops and then raised by 28% (the median by which the solid metals' calculated surface energies exceed their liquids' measured surface tensions), were 1.3 J/m² too high on average, and their differences hardly beat predicting none (1.15 against 1.26 J/m²). The work functions of 41 faces, nearly all of elements, were 0.31 eV off, and 0.11 eV too low on average. Works between other compounds, and the distance, are unchecked. About a fifth of the library was added after this comparison: most of its magnets, ordered alloys and semimetals, every crystal of over 24 atoms, and those with Pr, Nd or a noble gas.", "properties": {"work of separation": {"bar": "missed, with an error in a change of 1.18 J/m², against a bar of 0.45 and 1.44 for predicting no change", "least_change_taken_as_resolved": "1.45 J/m²"}, "contact potential": {"bar": "missed, with an error in a change of 0.41 eV, against a bar of 0.30 and 0.82 for predicting no change", "least_change_taken_as_resolved": "0.45 eV"}}}, "warnings": ["Nothing tests how far the two crystals would react in time, or whether this interface could be grown. Other faces, endings or oxygen contents can give very different values."], "caution": "Some of these results are doubtful; see the notes after them.", "substrate": {"formula": "Au", "space_group": "Fm-3m", "lattice_lengths_A": [4.112, 4.112, 4.112], "face": "(111)", "cells_in_the_ending": 1, "outer_planes_before_relaxing": "Au, Au at 2.4 Å", "bare_work_function_eV": 5.26}, "film": {"formula": "WTe2", "space_group": "Pmn2_1", "lattice_lengths_A": [3.497, 6.279, 14.387], "face": "(001)", "cells_in_the_ending": 1, "outer_planes_before_relaxing": "Te, Te at 0.6 Å, W₂ at 2.1 Å", "on_the_relaxed_bare_face": "each element's outermost atom lies at a depth of 0.0 Å for Te and 1.9 Å for W", "note": "The lattice lengths are the unstrained crystal's, and the bare levels the strained film's.", "bare_work_function_eV": 4.71}, "fit": "6 cells of WTe₂(001) on 19 of Au(111), with [3-10] along [2-53], in 139.1 Å² and 167 atoms; the film is strained by +4.6% and +0.9% in the plane and −3.5% along its normal", "values": {"work_of_separation_J_per_m2": 0.79, "shortest_distance_across_A": 2.74, "contact_potential_eV": -0.54}, "standard_errors": {}, "definitions": {"work_of_separation_J_per_m2": "The energy to part the interface into two relaxed slabs, with the film still strained.", "shortest_distance_across_A": "The shortest distance between an atom of the substrate and one of the film.", "contact_potential_eV": "The film's work function less the substrate's, on the bare faces that join."}, "search": ["the learned potential PET-MAD, with D3's dispersion, relaxed 32 placings, and has a work of separation of 0.78 J/m² for this one", "WTe₂ ends, before relaxing and in one cell of its face, in Te, Te at 0.6 Å, W₂ at 2.1 Å"], "other_endings": [], "bonding": "shortest distance across 2.74 Å (Te–Au, the film's atom first); contacts within 1.17 times their covalent radii and 0.7 Å of both atoms' shortest: Te–Au 9.3 per nm² at 2.74–3.19 Å", "structure": {"cell_A": [[-1.454, -12.589, 0.0], [10.176, -7.554, 0.0], [0.0, 0.0, 38.4]], "symbols": "Au Au Au Au Au Au Au Au Au Au Au Au Au Au Au Au Au Au Au Au Au Au Au Au Au Au Au Au Au Au Au Au Au Au Au Au Au Au Au Au Au Au Au Au Au Au Au Au Au Au Au Au Au Au Au Au Au Au Au Au Au Au Au Au Au Au Au Au Au Au Au Au Au Au Au Au Au Au Au Au Au Au Au Au Au Au Au Au Au Au Au Au Au Au Au Te Te W W Te Te Te Te W W Te Te Te Te W W Te Te Te Te W W Te Te Te Te W W Te Te Te Te W W Te Te Te Te W W Te Te Te Te W W Te Te Te Te W W Te Te Te Te W W Te Te Te Te W W Te Te Te Te W W Te Te", "substrate_atoms": 95, "positions_from_the_learned_potential_A": [[2.91, -13.43, 7.69], [2.91, -15.11, 10.12], [4.36, -14.27, 12.49], [2.96, -13.43, 14.85], [2.99, -15.04, 17.25], [1.46, -10.91, 7.69], [1.45, -12.59, 10.12], [2.91, -11.75, 12.49], [1.47, -10.9, 14.78], [1.51, -12.6, 17.1], [0.0, -8.4, 7.69], [0.0, -10.08, 10.12], [1.45, -9.23, 12.49], [-0.0, -8.39, 14.81], [-0.0, -10.1, 17.11], [7.27, -15.95, 7.69], [7.27, -17.63, 10.12], [8.72, -16.79, 12.49], [7.24, -15.98, 14.93], [7.35, -17.69, 17.45], [5.82, -13.43, 7.69], [5.81, -15.11, 10.12], [7.27, -14.27, 12.49], [5.82, -13.45, 14.9], [5.93, -15.07, 17.45], [4.36, -10.91, 7.69], [4.36, -12.59, 10.12], [5.81, -11.75, 12.49], [4.37, -10.91, 14.85], [4.45, -12.51, 17.37], [2.91, -8.4, 7.69], [2.91, -10.08, 10.12], [4.36, -9.23, 12.49], [2.91, -8.36, 14.87], [2.93, -10.05, 17.18], [1.46, -5.88, 7.69], [1.45, -7.56, 10.12], [2.91, -6.71, 12.49], [1.48, -5.85, 14.87], [1.42, -7.53, 17.22], [0.0, -3.36, 7.69], [0.0, -5.04, 10.12], [1.45, -4.2, 12.49], [0.03, -3.34, 14.81], [0.04, -4.99, 17.15], [8.72, -13.43, 7.69], [8.72, -15.11, 10.12], [0.0, -6.71, 12.49], [8.72, -13.44, 14.82], [8.73, -15.13, 17.17], [7.27, -10.91, 7.69], [7.27, -12.59, 10.12], [8.72, -11.75, 12.49], [7.26, -10.89, 14.81], [7.27, -12.56, 17.17], [5.82, -8.4, 7.69], [5.81, -10.08, 10.12], [7.27, -9.23, 12.49], [5.78, -8.35, 14.88], [5.8, -10.03, 17.22], [4.36, -5.88, 7.69], [4.36, -7.56, 10.12], [5.81, -6.71, 12.49], [4.33, -5.86, 14.96], [4.26, -7.54, 17.4], [2.91, -3.36, 7.69], [2.91, -5.04, 10.12], [4.36, -4.2, 12.49], [2.94, -3.36, 14.94], [2.85, -4.98, 17.46], [0.0, -13.43, 7.69], [1.45, -2.52, 10.12], [1.45, -14.27, 12.49], [0.02, -13.44, 14.83], [1.48, -2.46, 17.29], [8.72, -18.47, 7.69], [0.0, -0.0, 10.12], [0.0, -11.75, 12.49], [8.69, -18.48, 14.86], [-1.41, -12.62, 17.29], [8.72, -8.4, 7.69], [8.72, -10.08, 10.12], [0.0, -1.68, 12.49], [8.72, -8.38, 14.83], [8.75, -10.03, 17.13], [7.27, -5.88, 7.69], [7.27, -7.56, 10.12], [8.72, -6.71, 12.49], [7.28, -5.87, 14.9], [7.28, -7.56, 17.22], [4.36, -15.95, 7.69], [5.81, -5.04, 10.12], [5.81, -16.79, 12.49], [4.39, -15.93, 14.92], [5.84, -5.02, 17.17], [4.58, -9.73, 30.71], [2.43, -12.66, 30.1], [4.78, -11.64, 28.78], [6.09, -9.08, 28.57], [2.61, -10.58, 27.28], [6.29, -10.98, 26.64], [3.2, -12.26, 23.68], [5.36, -9.37, 23.09], [2.97, -10.26, 21.79], [1.55, -12.75, 21.63], [5.08, -11.58, 20.4], [1.52, -10.98, 19.61], [3.12, -6.37, 30.71], [0.98, -9.3, 30.1], [3.32, -8.28, 28.78], [4.63, -5.72, 28.57], [1.16, -7.23, 27.28], [4.84, -7.63, 26.64], [1.66, -9.01, 23.81], [3.83, -6.12, 23.31], [1.59, -7.17, 21.84], [0.21, -9.75, 21.64], [3.72, -8.02, 20.3], [-0.06, -7.72, 19.81], [1.67, -3.02, 30.71], [-0.47, -5.94, 30.1], [1.87, -4.93, 28.78], [3.18, -2.36, 28.57], [-0.29, -3.87, 27.28], [3.38, -4.27, 26.64], [0.32, -5.54, 23.66], [2.43, -2.57, 23.07], [0.06, -3.53, 21.77], [8.86, -13.63, 21.61], [2.24, -4.81, 20.39], [8.77, -11.85, 19.61], [-1.24, -12.25, 30.71], [8.25, -10.14, 30.1], [0.42, -1.57, 28.78], [0.27, -11.6, 28.57], [8.43, -8.07, 27.28], [0.48, -13.5, 26.64], [8.95, -9.85, 23.82], [-0.52, -11.93, 23.21], [8.84, -8.0, 21.86], [7.49, -10.63, 21.66], [0.75, -1.3, 20.23], [7.16, -8.56, 19.89], [7.48, -16.45, 30.71], [6.79, -6.78, 30.1], [7.68, -18.35, 28.78], [8.99, -15.79, 28.57], [5.52, -17.3, 27.28], [-0.98, -10.14, 26.64], [7.61, -6.4, 23.74], [8.31, -16.01, 23.09], [5.91, -16.94, 21.9], [5.93, -6.96, 21.73], [7.97, -18.2, 20.4], [5.88, -5.13, 19.83], [6.03, -13.09, 30.71], [3.89, -16.02, 30.1], [6.23, -15.0, 28.78], [7.54, -12.44, 28.57], [4.07, -13.94, 27.28], [7.74, -14.34, 26.64], [4.58, -15.72, 23.93], [6.78, -12.81, 23.23], [4.51, -13.93, 21.92], [4.55, -3.93, 21.79], [6.56, -14.78, 20.3], [2.82, -14.5, 19.97]], "relaxed_positions_A": [[2.91, -13.43, 7.69], [2.91, -15.11, 10.12], [4.36, -14.27, 12.49], [2.93, -13.43, 14.83], [2.92, -15.11, 17.16], [1.46, -10.91, 7.69], [1.45, -12.59, 10.12], [2.91, -11.75, 12.49], [1.45, -10.9, 14.79], [1.45, -12.61, 17.13], [0.0, -8.4, 7.69], [0.0, -10.08, 10.12], [1.45, -9.23, 12.49], [-0.02, -8.39, 14.8], [-0.03, -10.12, 17.11], [7.27, -15.95, 7.69], [7.27, -17.63, 10.12], [8.72, -16.79, 12.49], [7.23, -15.98, 14.9], [7.32, -17.71, 17.42], [5.82, -13.43, 7.69], [5.81, -15.11, 10.12], [7.27, -14.27, 12.49], [5.81, -13.48, 14.87], [5.87, -15.12, 17.43], [4.36, -10.91, 7.69], [4.36, -12.59, 10.12], [5.81, -11.75, 12.49], [4.35, -10.92, 14.82], [4.37, -12.55, 17.27], [2.91, -8.4, 7.69], [2.91, -10.08, 10.12], [4.36, -9.23, 12.49], [2.9, -8.37, 14.85], [2.87, -10.07, 17.19], [1.46, -5.88, 7.69], [1.45, -7.56, 10.12], [2.91, -6.71, 12.49], [1.46, -5.86, 14.85], [1.41, -7.55, 17.18], [0.0, -3.36, 7.69], [0.0, -5.04, 10.12], [1.45, -4.2, 12.49], [0.01, -3.35, 14.81], [-0.04, -5.02, 17.16], [8.72, -13.43, 7.69], [8.72, -15.11, 10.12], [0.0, -6.71, 12.49], [8.7, -13.44, 14.82], [8.68, -15.15, 17.17], [7.27, -10.91, 7.69], [7.27, -12.59, 10.12], [8.72, -11.75, 12.49], [7.23, -10.92, 14.81], [7.22, -12.59, 17.19], [5.82, -8.4, 7.69], [5.81, -10.08, 10.12], [7.27, -9.23, 12.49], [5.77, -8.37, 14.84], [5.75, -10.07, 17.2], [4.36, -5.88, 7.69], [4.36, -7.56, 10.12], [5.81, -6.71, 12.49], [4.33, -5.87, 14.93], [4.25, -7.57, 17.36], [2.91, -3.36, 7.69], [2.91, -5.04, 10.12], [4.36, -4.2, 12.49], [2.91, -3.37, 14.88], [2.81, -5.0, 17.4], [0.0, -13.43, 7.69], [1.45, -2.52, 10.12], [1.45, -14.27, 12.49], [0.01, -13.44, 14.82], [1.41, -2.49, 17.28], [8.72, -18.47, 7.69], [0.0, -0.0, 10.12], [0.0, -11.75, 12.49], [8.68, -18.47, 14.84], [-1.45, -12.64, 17.21], [8.72, -8.4, 7.69], [8.72, -10.08, 10.12], [0.0, -1.68, 12.49], [8.71, -8.38, 14.81], [8.69, -10.07, 17.11], [7.27, -5.88, 7.69], [7.27, -7.56, 10.12], [8.72, -6.71, 12.49], [7.26, -5.87, 14.88], [7.23, -7.56, 17.16], [4.36, -15.95, 7.69], [5.81, -5.04, 10.12], [5.81, -16.79, 12.49], [4.38, -15.96, 14.89], [5.81, -5.04, 17.22], [4.62, -9.73, 30.77], [2.47, -12.65, 30.16], [4.82, -11.63, 28.84], [6.13, -9.07, 28.63], [2.65, -10.58, 27.35], [6.33, -10.98, 26.7], [3.16, -12.37, 23.88], [5.3, -9.47, 23.25], [2.98, -10.5, 21.92], [1.65, -13.07, 21.73], [5.12, -11.51, 20.38], [1.43, -11.12, 19.83], [3.16, -6.37, 30.77], [1.02, -9.3, 30.16], [3.36, -8.28, 28.84], [4.67, -5.72, 28.63], [1.2, -7.22, 27.35], [4.88, -7.62, 26.7], [1.72, -8.97, 23.8], [3.87, -6.06, 23.22], [1.53, -7.02, 21.89], [0.16, -9.57, 21.68], [3.71, -8.15, 20.4], [0.02, -7.71, 19.75], [1.71, -3.01, 30.77], [-0.43, -5.94, 30.16], [1.91, -4.92, 28.84], [3.22, -2.36, 28.63], [-0.25, -3.86, 27.35], [3.42, -4.26, 26.7], [0.26, -5.65, 23.85], [2.36, -2.72, 23.27], [0.07, -3.76, 21.91], [8.93, -13.9, 21.71], [2.26, -4.76, 20.38], [8.7, -11.97, 19.81], [-1.2, -12.24, 30.77], [8.29, -10.13, 30.16], [0.46, -1.56, 28.84], [0.31, -11.59, 28.63], [8.47, -8.06, 27.35], [0.52, -13.5, 26.7], [9.0, -9.82, 23.82], [-0.49, -11.91, 23.17], [8.8, -7.88, 21.9], [7.45, -10.47, 21.71], [0.78, -1.45, 20.38], [7.27, -8.57, 19.79], [7.53, -16.44, 30.77], [6.83, -6.78, 30.16], [7.72, -18.35, 28.84], [9.04, -15.79, 28.63], [5.56, -17.29, 27.35], [-0.94, -10.14, 26.7], [7.55, -6.5, 23.88], [8.22, -16.14, 23.24], [5.87, -17.15, 21.98], [6.03, -7.24, 21.76], [8.0, -18.16, 20.38], [5.76, -5.24, 19.95], [6.07, -13.08, 30.77], [3.93, -16.01, 30.16], [6.27, -14.99, 28.84], [7.58, -12.43, 28.63], [4.11, -13.93, 27.35], [7.78, -14.34, 26.7], [4.63, -15.68, 23.9], [6.79, -12.78, 23.21], [4.45, -13.79, 21.94], [4.51, -3.69, 21.78], [6.55, -14.88, 20.4], [2.92, -14.46, 19.83]], "largest_force_eV_per_A": 0.101}, "notes_on_the_results": {"warnings": ["WTe₂ has few states at its Fermi level, which its faces, strain or doping can therefore move, and it's calculated without spin–orbit coupling."]}, "run_times": ["structure search with the learned potential PET-MAD and D3 (167 atoms): 238 s on 16 vCPUs (AMD EPYC).", "r²SCAN+rVV10 relaxation of a slab in our DFT code, 3 runs (72 to 167 atoms): 282 to 2,531 s each on 16 vCPUs (AMD EPYC).", "r²SCAN+rVV10 single point of a slab in our DFT code (167 atoms): 473 s on 60 vCPUs (Intel Xeon).", "r²SCAN+rVV10 single point of a slab in our DFT code, 2 runs (72 to 95 atoms): 85 to 189 s each on 16 vCPUs (AMD EPYC)."]}